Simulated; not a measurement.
{"formula": "La6Pt4Bi", "space_group": "Cmcm", "property": "Bader charges", "method": {"name": "r²SCAN, with Bader's analysis of the density", "program": "our DFT code", "known_error": "In our tests on over 100 crystals, our DFT code's and VASP's mean charges of an element differed by 0.01 e in the median, and by about 0.3 e at most, in perchlorates, where our DFT code's match a calculation with all the electrons."}, "notes": ["Sites are numbered by element in the order of the structure's list, and are given only where an element's atoms differ by 0.05 e or more.", "A Bader charge is not an oxidation state: in a salt it's usually smaller, and in an alloy it also counts how the atoms share the space.", "Our own script averages the atoms' charges, and gives any maximum of the density on a bond between two like atoms of a non-metal or metalloid to those atoms.", "Electrons between the atoms, as in an electride, count as an atom's unless the density has a maximum there.", "The values leave out spin–orbit coupling."], "caution": "The crystal's structure or ground state is in some doubt; see the notes after the results.", "values": {"mean_charges_e": {"La": 1.44, "Pt": -1.74, "Bi": -1.66}, "charges_of_unlike_sites_e": {"La1": 1.52, "La2": 1.34, "La3": 1.54, "La4": 1.35, "Pt1": -1.8, "Pt2": -1.69}, "mean_basin_volumes_Å3": {"La": 24.9, "Pt": 34.0, "Bi": 48.3}}, "structure": {"cell": {"a": 4.365, "b": 14.147, "c": 21.63}, "sites": [["La", "4a", 0, 0, 0], ["La", "4c", 0, 0.1658, 0.25], ["La", "8f", 0, 0.2682, 0.5827], ["La", "8f", 0, 0.4632, 0.1556], ["Pt", "8f", 0, 0.0976, 0.1235], ["Pt", "8f", 0, 0.3629, 0.041], ["Bi", "4c", 0, 0.8438, 0.25]], "relaxed_in": "r²SCAN", "starting_structure": "a calculated one from the Alexandria database"}, "ground_state": {"method": "r²SCAN", "program": "our DFT code", "energy_above_hull_meV_per_atom": 30, "magnetic_order": "ferromagnetic", "kind_of_order_is_decided_in_this_method": false}, "notes_on_the_results": {"notes": ["The remaining notes are on the crystal's structure and ground state.", "The magnetic order is undecided, since a rougher run with opposed spins, which are slight within the atomic spheres, ended near or below parallel spins and wasn't followed up. DFT often gives a metal weak moments that the real one lacks, so this one's may not be real."]}, "run_times": {"this_property": ["Our DFT code, r²SCAN single point with Bader charges, 2 runs (22 atoms, 160 k-points, spin-polarised): 3.2 to 7.0 min each on 16 vCPUs."]}}